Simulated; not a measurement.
{"formula": "Hf3SiO8", "space_group": "P-43m", "property": "lattice thermal conductivity", "of": {"temperature_K": 300}, "method": {"name": "the phonons' Boltzmann equation with three-phonon, four-phonon and isotope scattering, and wave-like tunnelling between branches, on forces from r²SCAN", "program": "The DFT code, phono3py 4.13 and FourPhonon 1.3, with our own scripts for the force constants", "known_error": "In our test of r²SCAN near 300 K on 44 crystals that are bonded in three dimensions, it lay typically 13% above single crystals' measured values and 50% above polycrystals', and one in ten was off by a factor of 2."}, "notes": ["The crystal is taken as perfectly ordered, and any mixing of its elements on one kind of site, as in a solid solution, would usually lower the conductivity, and greatly if their masses differ widely.", "The conductivity is a mean over directions, for the perfect lattice as it is at 0 K, whether or not that survives to this temperature.", "The force constants were fitted to the forces in 62 randomly displaced supercells, with Born charges found by perturbation theory with r²SCAN.", "The strongest bonds set the cubic forces' share, which says little of a loosely held atom.", "The carriers' medians are weighted by the heat that each mode carries, and that of the free path needn't be the product of the other two. These medians follow whichever modes still carry the heat, so more scattering can raise them.", "Branches are counted from the lowest at each wavevector.", "The phonons' mesh has 729 wavevectors, and a listed mode's share of the heat is that of all its equivalent wavevectors together. The modes nearest Γ also stand for the longer waves that the mesh misses, so their shares, and those of the lowest frequencies, depend on the mesh.", "Tunnelling between branches is in the conductivity, and is left out of the shares of the heat and of the medians. Tunnelling isn't calculated again for any figure in grains, with one isotope or without four-phonon scattering.", "The grains' walls are taken to scatter every phonon.", "Wavevectors q are in the reciprocal axes of the conventional cell.", "The values leave out spin–orbit coupling.", "The remaining notes are on the crystal's structure and ground state.", "The gap in r²SCAN is typically 20 to 30% too narrow, by our tests."], "values": {"conductivity_W_per_m_K": 6.4, "isotopically_pure_conductivity_W_per_m_K": 6.4, "conductivity_in_100_nm_grains_W_per_m_K": 4.7, "lattice_thermal_diffusivity_mm2_per_s": 2.3, "isochoric_heat_capacity_MJ_per_m3_K": 2.81, "heat_carriers": {"median_free_path_nm": 18, "median_speed_km_per_s": 2.9, "median_lifetime_ps": 6.4, "percent_of_heat_capacity_that_carries_half_the_heat": 1.3}, "frequency_below_which_heat_is_carried_cm-1": {"50%": 73, "90%": 305}, "percent_of_heat_by_frequency_cm-1": {"0 to 50": 32, "50 to 100": 31, "100 to 150": 19, "150 to 200": 5, "200 to 250": 1, "250 to 300": 2, "300 to 350": 2, "350 to 400": 3, "400 to 450": 2, "over 450": 3}, "percent_of_heat_by_branch": {"1": 19, "2": 24, "3": 19, "4": 6, "5": 5, "6": 10, "7 to 36": 16}, "modes_that_carry_the_most_heat": [{"branch": 3, "at": "q = (1/9, 0, 0)", "equivalent_wavevectors": 6, "frequency_cm-1": 50, "speed_km_per_s": 6.5, "lifetime_ps": 30, "percent_of_heat": 11.0}, {"branch": 1, "at": "q = (1/9, 1/9, 0)", "equivalent_wavevectors": 12, "frequency_cm-1": 35, "speed_km_per_s": 3.3, "lifetime_ps": 36, "percent_of_heat": 5.8}, {"branch": 2, "at": "q = (1/9, 1/9, 0)", "equivalent_wavevectors": 12, "frequency_cm-1": 37, "speed_km_per_s": 3.4, "lifetime_ps": 32, "percent_of_heat": 5.5}, {"branch": 3, "at": "q = (1/9, 1/9, 0)", "equivalent_wavevectors": 12, "frequency_cm-1": 65, "speed_km_per_s": 5.5, "lifetime_ps": 9.0, "percent_of_heat": 3.9}, {"branch": 2, "at": "q = (2/9, 1/9, 1/9)", "equivalent_wavevectors": 24, "frequency_cm-1": 61, "speed_km_per_s": 3.1, "lifetime_ps": 13, "percent_of_heat": 2.9}, {"branch": 1, "at": "q = (1/9, 0, 0)", "equivalent_wavevectors": 6, "frequency_cm-1": 22, "speed_km_per_s": 2.9, "lifetime_ps": 41, "percent_of_heat": 2.9}, {"branch": 2, "at": "q = (1/9, 0, 0)", "equivalent_wavevectors": 6, "frequency_cm-1": 22, "speed_km_per_s": 2.9, "lifetime_ps": 41, "percent_of_heat": 2.9}, {"branch": 1, "at": "q = (2/9, 1/9, 0)", "equivalent_wavevectors": 24, "frequency_cm-1": 52, "speed_km_per_s": 3.1, "lifetime_ps": 12, "percent_of_heat": 2.5}], "heat_capacity_weighted_anharmonic_linewidth_percent_of_frequency": 1.9, "cubic_forces_at_classical_thermal_displacements_percent_of_harmonic": 11, "four_phonon_percent_of_heat_carrying_phonons_scattering": 10, "tunnelling_percent_of_conductivity": 6}, "structure": {"cell": {"a": 4.999}, "sites": [["Hf", "3c", 0, 0.5, 0.5], ["Si", "1a", 0, 0, 0], ["O", "4e", 0.193, 0.193, 0.193], ["O", "4e", 0.6957, 0.6957, 0.6957]], "relaxed_in": "r²SCAN", "starting_structure": "a calculated one from the Alexandria database"}, "ground_state": {"method": "r²SCAN", "program": "dft", "energy_above_hull_meV_per_atom": 69, "magnetic_order": "none"}, "notes_on_the_results": {"notes": ["The conductivity would be 12% higher without four-phonon scattering, and unchanged in the relaxation-time approximation.", "Our own correction for the longest sound waves, which phono3py's mesh samples poorly, gives 13% of the conductivity.", "A separate calculation of its harmonic spectrum, by frozen waves, found no imaginary mode at its own wavevectors."]}, "run_times": {"this_property": ["Drawing of randomly displaced supercells: 2 s on 4 vCPUs (AMD EPYC).", "r²SCAN single point, 34 runs: from 9 s (48 atoms, 12 k-points) to 45 s (60 atoms, 12 k-points) on 16 vCPUs, summing to 11 min.", "r²SCAN single point, 32 runs: from 9 s (36 atoms, 2×2×2 k-mesh) to 66 s (60 atoms, 6 k-points) on 4 vCPUs (AMD EPYC), summing to 12 min.", "r²SCAN DFPT permittivity and Born charges with their ground state (12 atoms, 5×5×5 k-mesh, 6×6×6 k-mesh for the field's response in a reduced basis): 74 s on 4 vCPUs (AMD EPYC).", "phono3py and FourPhonon, phonon Boltzmann transport with three-phonon scattering and randomly sampled four-phonon processes, after a fit of force constants to given forces (12 atoms, 729 three-phonon q-points): 55 s on 16 vCPUs (Intel Xeon).", "Together these used 4.1 vCPU-hours."]}}